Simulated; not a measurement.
{"formula": "Sc3Zr2NbN6", "space_group": "C2/m", "property": "Bader charges", "method": {"name": "r²SCAN, with Bader's analysis of the density", "program": "our DFT code", "known_error": "In our tests on over 100 crystals, our DFT code's and VASP's mean charges of an element differed by 0.01 e in the median, and by about 0.3 e at most, in perchlorates, where our DFT code's match a calculation with all the electrons."}, "notes": ["A Bader charge is not an oxidation state: in a salt it's usually smaller, and in an alloy it also counts how the atoms share the space.", "Our own script averages the atoms' charges, and gives any maximum of the density on a bond between two like atoms of a non-metal or metalloid to those atoms.", "Electrons between the atoms, as in an electride, count as an atom's unless the density has a maximum there."], "structure": {"cell": {"a": 5.503, "b": 9.529, "c": 5.546, "beta": 109.37}, "sites": [["Sc", "2a", 0, 0, 0], ["Sc", "4g", 0, 0.3337, 0], ["Zr", "4h", 0, 0.1672, 0.5], ["Nb", "2d", 0, 0.5, 0.5], ["N", "4i", 0.2509, 0, 0.752], ["N", "8j", 0.2503, 0.1664, 0.2501]], "relaxed_in": "r²SCAN", "starting_structure": "a calculated one from the Alexandria database"}, "values": {"mean_charges_e": {"Sc": 1.8, "Zr": 2.1, "Nb": 1.83, "N": -1.91}, "mean_basin_volumes_Å3": {"Sc": 8.7, "Zr": 10.9, "Nb": 11.9, "N": 12.9}}, "ground_state": {"method": "r²SCAN", "program": "our DFT code", "energy_above_hull_meV_per_atom": 60, "magnetic_order": "none"}, "run_times": {"this_property": ["Our DFT code, r²SCAN single point with Bader charges (12 atoms, 9×9×9 k-mesh): 14 s on 16 vCPUs (AMD EPYC)."]}}